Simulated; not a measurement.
{"formula": "La4Sc", "space_group": "I4/mmm", "property": "magnetic ground state among collinear orders", "method": {"name": "r²SCAN", "program": "dft", "known_error": "On metals with no moment on V to Ni or in an f shell in our tests, it told rightly whether a magnet has a net moment or is an antiferromagnet in 4 of 7, gave moments to 7 of 18 that have no magnetic order, and made weak magnets' moments several times too large. Its competing phases and elements may have used any of our builds. Put on one zero, their energies agreed within 0.13 meV per atom in nine of ten, but about one magnetic run in fifty ended in another state."}, "notes": ["The moments are spins alone, and a site's is that within a sphere whose radius is about 0.4 of its atom's shortest bond.", "A label such as La2 counts that element's sites, in the structure's order.", "The polarisation is averaged over about 0.1 eV.", "r²SCAN can give a metal moments that are too large, or that the real one lacks, and can choose the wrong order."], "caution": "Some of these results are doubtful; see the notes after them.", "values": {"magnetic_order": "ferromagnetic", "kind_of_order_is_decided_in_this_method": true, "net_moment_μB_per_formula_unit": 0.72, "magnetisation_T": 0.047, "site_moments_μB": {"La2": -0.13, "Sc": 0.77}, "spin_polarisation_at_fermi_level_percent": 21, "list_of_orders": [{"order": "parallel spins", "energy_meV_per_magnetic_atom": 0}, {"order": "spins opposed in half of the Sc–Sc pairs at 3.71 Å and half at 13.16 Å (0.3 μB on Sc)", "energy_meV_per_magnetic_atom": 53}, {"order": "spins opposed in none of the Sc–Sc pairs at 3.71 Å and all at 13.16 Å (0.5 μB on Sc)", "energy_meV_per_magnetic_atom": 127}, {"order": "no moments", "energy_meV_per_magnetic_atom": 155}]}, "structure": {"cell": {"a": 3.713, "c": 25.755}, "sites": [["La", "4e", 0, 0, 0.1971], ["La", "4e", 0, 0, 0.4063], ["Sc", "2a", 0, 0, 0]], "relaxed_in": "r²SCAN", "starting_structure": "a calculated one from the Alexandria database"}, "ground_state": {"method": "r²SCAN", "program": "dft", "energy_above_hull_meV_per_atom": 23}, "notes_on_the_results": {"notes": ["By their coarse meshes of k-points, the list's energies can be several meV off.", "This is the lowest state found from six collinear starts. The list's distances and energies, per Sc, are from rougher runs with fewer k-points, on the structure relaxed from parallel spins. With the two compared states relaxed and with the full k-points, the best other state lies 43 meV per Sc higher."]}}